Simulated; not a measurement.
{"formula": "NaNiMnSe3", "space_group": "P2_1/m", "property": "relaxed structure and formation energy", "method": {"name": "r²SCAN", "program": "dft", "known_error": "On magnetic metals in our tests, it missed measured formation enthalpies by 0.08 eV per atom and volumes by 2% on average. Its competing phases and elements may have used any of our builds. Put on one zero, their energies agreed within 0.13 meV per atom in nine of ten, but about one magnetic run in fifty ended in another state."}, "notes": ["A learned potential took the relaxation's first steps, and DFT finished it. No distortion of lower symmetry was looked for, except any that an order of spins or orbitals brings, so the crystal may be unstable against one.", "The hull is built from a list of measured and predicted phases of these elements, in the same method. Most of those were relaxed by a learned potential and then loosely by DFT, which in a few left the potential's cell as it was.", "In our tests the cohesive energies of 22 transition metals missed by 0.4 eV per atom on average, and a compound carries its elements' errors in proportion.", "The states at the Fermi level are averaged over about 0.1 eV.", "A label such as Se1 counts that element's sites, in the structure's order.", "Our list of phases has no other structure of this formula, so none was compared.", "Without a U, r²SCAN can turn an insulating sulfide or selenide with moments into a metal, as r²SCAN did GaV₄S₈ in our tests, though most such metals had no gap in HSE06 either.", "r²SCAN can give a metal moments that are too large, or that the real one lacks, and can choose the wrong order."], "structure": {"cell": {"a": 7.824, "b": 3.709, "c": 9.064, "beta": 105.95}, "sites": [["Na", "2e", 0.2122, 0.25, 0.2565], ["Ni", "2e", 0.0752, 0.25, 0.5912], ["Mn", "2e", 0.6723, 0.25, 0.1541], ["Se", "2e", 0.11, 0.25, 0.857], ["Se", "2e", 0.554, 0.25, 0.8535], ["Se", "2e", 0.7619, 0.25, 0.4568]], "relaxed_in": "r²SCAN", "before_relaxation": {"source": "a calculated one from the Alexandria database", "space_group": "P2_1/m", "cell": {"a": 7.725, "b": 3.665, "c": 9.08, "beta": 109.62}, "sites": [["Na", "2e", 0.2334, 0.25, 0.2705], ["Ni", "2e", 0.0821, 0.25, 0.6055], ["Mn", "2e", 0.6909, 0.25, 0.1625], ["Se", "2e", 0.1014, 0.25, 0.8675], ["Se", "2e", 0.5467, 0.25, 0.8648], ["Se", "2e", 0.7581, 0.25, 0.4496]]}}, "values": {"formation_energy_eV_per_atom": -0.74, "energy_above_hull_meV_per_atom": 72, "cohesive_energy_eV_per_atom": 3.5, "band_gap_eV": 0.0, "states_at_fermi_level_per_eV_per_atom": 0.38, "unenhanced_sommerfeld_coefficient_mJ_per_K2_per_mol_of_atoms": 0.89, "density_g_per_cm3": 4.91, "volume_Å3_per_atom": 21.07, "magnetic_order": "ferrimagnetic", "kind_of_order_is_decided_in_this_method": true, "net_moment_μB_per_formula_unit": 2.23, "dimensions_of_bonding": 3, "is_polar": false, "nearest_neighbours_Å": {"Ni–Se": 2.35, "Mn–Se": 2.54, "Na–Se": 2.96}, "neighbours": {"Na": "7 Se at 2.96 to 3.49 Å and 3 Ni at 3.48 Å [1 more Se at 4.18 Å]", "Ni": "4 Se (1 at 2.35, 2 at 2.36 and 1 at 2.42 Å) and 2 Ni at 2.55 Å [NiSe₄ tetrahedron, angles 104 to 116°]", "Mn": "6 Se at 2.54 to 2.64 Å [MnSe₆ octahedron, angles 86 to 94°]", "Se1": "1 Ni at 2.35 Å, 2 Mn at 2.54 Å and 3 Na (2 at 3.07 and 1 at 3.49 Å)", "Se2": "3 Mn (2 at 2.55 and 1 at 2.63 Å) and 2 Na at 2.96 Å", "Se3": "3 Ni (2 at 2.36 and 1 at 2.42 Å), 1 Mn at 2.64 Å and 2 Na at 3.15 Å"}, "shortest_distances_of_other_pairs_Å": {"Ni–Mn": 3.19, "Na–Na": 3.71, "Mn–Mn": 3.71, "Na–Mn": 3.96}, "lowest_mixture_of_other_formulas": [{"formula": "Na2Mn2Se3", "space_group": "C2/c", "share_of_atoms": 0.583, "formation_energy_eV_per_atom": -1.138, "structure_is_from": "the Materials Project"}, {"formula": "Ni3Se4", "space_group": "Fd-3m", "share_of_atoms": 0.292, "formation_energy_eV_per_atom": -0.368, "structure_is_from": "the Materials Project"}, {"formula": "NiSe2", "space_group": "Pa-3", "share_of_atoms": 0.125, "formation_energy_eV_per_atom": -0.325, "structure_is_from": "the Materials Project"}], "energy_above_that_mixture_meV_per_atom": 72}, "notes_on_the_results": {"notes": ["Through its 7 Se, Na shares faces with 2 Na, edges with 2 Na, 3 Ni and 4 Mn, and corners with 3 Ni and 6 Mn. Through its 4 Se, Ni shares edges with 3 Na, 2 Ni and 2 Mn, and corners with 3 Na, 2 Ni (Ni–Se–Ni 104°) and 1 Mn. Through its 6 Se, Mn shares edges with 4 Na, 2 Ni and 4 Mn, and corners with 6 Na and 1 Ni.", "The formation energy is relative to bcc Na, ferromagnetic fcc Ni, antiferromagnetic δ-Mn (lower in r²SCAN than its usual form) and trigonal Se."]}, "run_times": {"relaxation_and_ground_state": ["The learned potential PET-OMat, first guess at the structure, which DFT may not use (12 atoms): 8 s on 4 vCPUs (AMD EPYC).", "r²SCAN single point (12 atoms, 48 k-points, spin-polarised): 1.9 min on 4 vCPUs (Intel Xeon).", "r²SCAN relaxation, 2 runs (12 atoms, spin-polarised): 41 s (160 k-points, 3 steps) and 71 s (168 k-points, 7 steps) on 16 vCPUs (Intel Xeon).", "r²SCAN single point, 28 runs (spin-polarised): from 14 s (12 atoms, 180 k-points, light settings) to 96 s (24 atoms, 96 k-points, light settings) on 16 vCPUs (Intel Xeon), summing to 21 min.", "r²SCAN single point with band energies (12 atoms, 336 k-points, bands at 257 k-points, spin-polarised): 88 s on 16 vCPUs (Intel Xeon).", "Together these used 6.6 vCPU-hours."]}}